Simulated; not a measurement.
{"formula": "C4H6N14Ni", "space_group": "P-1", "property": "relaxed structure and formation energy", "method": {"name": "r²SCAN+rVV10", "program": "dft", "known_error": "On molecular and organic crystals with hydrogen in our tests, none with a Hubbard U, it put 14 formation energies 0.1 eV per atom below their measured enthalpies, and made volumes 5% too small, on average. Its competing phases and elements may have used one too. Put on one zero, their energies agreed within 0.13 meV per atom in nine of ten, but about one magnetic run in fifty ended in another state."}, "notes": ["The hull is built from a list of measured and predicted phases of these elements, in the same method. Most of those were relaxed by a learned potential and then loosely by DFT, which in a few left the potential's cell as it was.", "In our tests the cohesive energies of 22 transition metals missed by 0.4 eV per atom on average, and a compound carries its elements' errors in proportion.", "The formation energy leaves out zero-point energy, which matters with so much hydrogen.", "An organic compound can lie far above the hull and still keep, since its bonds change only over high barriers.", "The groups are judged by their atoms' distances, and leave out bonds to metals.", "A label such as Ni1 counts that element's sites, in the structure's order.", "Our list of phases has no other structure of this formula, so none was compared.", "r²SCAN makes azides too stable beside N₂. In our tests without dispersion, 11 metal azides all came out below their measured formation enthalpies (Gray and Waddington, 1956, Proc. R. Soc. Lond. A 235, 106), by 0.5 to 1.1 eV for each N₃ group. So an azide can seem stable though the real one would release energy by giving off N₂.", "Without a U, the gap in r²SCAN+rVV10 of a compound with moments on an open d shell can be several times too narrow.", "r²SCAN+rVV10 can choose the wrong magnetic order, or give one to a crystal that really has none."], "caution": "Some of these results are doubtful; see the notes after them.", "structure": {"cell": {"a": 6.519, "b": 8.875, "c": 9.25, "alpha": 75.61, "beta": 87.78, "gamma": 70.41}, "sites": [["Ni", "1a", 0, 0, 0], ["Ni", "1f", 0.5, 0, 0.5], ["C", "2i", 0.0176, 0.2259, 0.4282], ["C", "2i", 0.2228, 0.2474, 0.8751], ["C", "2i", 0.3238, 0.5264, 0.6579], ["C", "2i", 0.3872, 0.4763, 0.8237], ["N", "2i", 0.0521, 0.4681, 0.3547], ["N", "2i", 0.0916, 0.6136, 0.6248], ["N", "2i", 0.1272, 0.2644, 0.0964], ["N", "2i", 0.1115, 0.8906, 0.2217], ["N", "2i", 0.1273, 0.1835, 0.9905], ["N", "2i", 0.2181, 0.3747, 0.0486], ["N", "2i", 0.2257, 0.207, 0.44], ["N", "2i", 0.2415, 0.3595, 0.3933], ["N", "2i", 0.2636, 0.8904, 0.2854], ["N", "2i", 0.2782, 0.3663, 0.9094], ["N", "2i", 0.2959, 0.8659, 0.922], ["N", "2i", 0.3181, 0.881, 0.7931], ["N", "2i", 0.3363, 0.8895, 0.665], ["N", "2i", 0.419, 0.8803, 0.3527], ["H", "2i", 0.059, 0.8672, 0.55], ["H", "2i", 0.2525, 0.2107, 0.7716], ["H", "2i", 0.3428, 0.5828, 0.8715], ["H", "2i", 0.3681, 0.419, 0.611], ["H", "2i", 0.4106, 0.6088, 0.6026], ["H", "2i", 0.4364, 0.5861, 0.161]], "relaxed_in": "r²SCAN+rVV10", "before_relaxation": {"source": "a measured one from the Crystallography Open Database", "space_group": "P-1", "cell": {"a": 6.563, "b": 9.09, "c": 9.464, "alpha": 74.7, "beta": 87.86, "gamma": 70.23}, "sites": [["Ni", "1a", 0, 0, 0], ["Ni", "1f", 0.5, 0, 0.5], ["C", "2i", 0.0212, 0.2311, 0.4209], ["C", "2i", 0.2313, 0.2427, 0.8778], ["C", "2i", 0.3212, 0.5245, 0.6623], ["C", "2i", 0.3868, 0.4721, 0.8232], ["N", "2i", 0.0545, 0.4685, 0.3522], ["N", "2i", 0.0879, 0.6121, 0.63], ["N", "2i", 0.1284, 0.2596, 0.091], ["N", "2i", 0.1283, 0.8814, 0.2168], ["N", "2i", 0.1347, 0.1784, 0.9881], ["N", "2i", 0.2172, 0.3691, 0.0437], ["N", "2i", 0.2289, 0.21, 0.435], ["N", "2i", 0.2445, 0.3604, 0.3909], ["N", "2i", 0.2679, 0.8881, 0.2859], ["N", "2i", 0.2819, 0.3606, 0.9087], ["N", "2i", 0.2852, 0.8671, 0.9145], ["N", "2i", 0.3074, 0.8858, 0.788], ["N", "2i", 0.3268, 0.8982, 0.6609], ["N", "2i", 0.4126, 0.8841, 0.3575], ["H", "2i", 0.038, 0.847, 0.562], ["H", "2i", 0.257, 0.216, 0.791], ["H", "2i", 0.338, 0.566, 0.868], ["H", "2i", 0.355, 0.435, 0.625], ["H", "2i", 0.387, 0.6, 0.612], ["H", "2i", 0.461, 0.58, 0.166]]}}, "values": {"formation_energy_eV_per_atom": 0.208, "energy_above_hull_meV_per_atom": 362, "cohesive_energy_eV_per_atom": 4.47, "band_gap_eV": 2.33, "gap_is_direct": false, "least_direct_gap_eV": 2.68, "density_g_per_cm3": 2.1, "volume_Å3_per_atom": 9.76, "magnetic_order": "ferromagnetic", "kind_of_order_is_decided_in_this_method": false, "net_moment_μB_per_formula_unit": 2.0, "covalent_groups_of_non_metals_per_formula_unit": {"C4H6N8": 1, "N3": 2}, "dimensions_of_bonding": 3, "is_polar": false, "nearest_neighbours_Å": {"C–H": 1.08, "N–N": 1.17, "C–N": 1.32, "Ni–N": 2.04}, "neighbours": {"Ni1 and Ni2": "6 N at 2.04 to 2.11 Å [NiN₆ octahedron, angles 86 to 94°]", "C1 and C2": "1 H at 1.08 Å and 2 N at 1.32 to 1.33 Å (N–C–N 108°)", "C3 and C4": "2 H at 1.09 Å (109° apart), 1 N at 1.45 to 1.46 Å and 1 C at 1.52 Å (N–C–C 112 to 113°)", "N1, N3, N6 and N8": "2 N at 1.28 to 1.35 Å (107 to 110° apart)", "N2 and N10": "2 C at 1.33 to 1.46 Å and 1 N at 1.34 to 1.35 Å", "N4, N11, N13 and N14": "1 N at 1.17 to 1.18 Å and 1 Ni at 2.06 to 2.11 Å (N–N–Ni 120 to 138°)", "N5 and N7": "1 C at 1.32 Å, 1 N at 1.35 Å (C–N–N 107°) and 1 Ni at 2.04 to 2.06 Å", "N9 and N12": "2 N at 1.17 to 1.18 Å (176 to 177° apart)", "H1, H2, H3, H4, H5 and H6": "1 C at 1.08 to 1.09 Å"}, "lowest_mixture_of_other_formulas": [{"formula": "C3H6N6", "space_group": "P2_1/c", "share_of_atoms": 0.6, "formation_energy_eV_per_atom": -0.23}, {"formula": "N2", "space_group": "P4_2/mnm", "share_of_atoms": 0.32, "formation_energy_eV_per_atom": -0.047, "structure_is_from": "the Materials Project"}, {"formula": "C", "share_of_atoms": 0.04}, {"formula": "Ni", "share_of_atoms": 0.04}], "energy_above_that_mixture_meV_per_atom": 362}, "measured": ["Measured at an unlisted temperature: a = 6.563 Å, b = 9.090 Å, c = 9.464 Å, α = 74.70°, β = 87.86° and γ = 70.23° (Inorganic Chemistry, 2009; COD 4302819). The relaxed volume is 4.7% smaller. In the measured cell, the relaxed fractional coordinates put every atom but H within 0.13 Å of its measured place, and every H within 0.27 Å. A measured place of H is often rough, above all where it was found with X-rays, which hardly see H and put it too near the atom that it is bonded to.", "Measured: volume 10.23 Å³/atom (293 K, diffraction)."], "notes_on_the_results": {"notes": ["DFT reaches this structure both by itself and after a learned potential has taken the relaxation's first steps. No distortion of lower symmetry was looked for, except any that an order of spins or orbitals brings, so the crystal may be unstable against one.", "The formation energy is relative to ferromagnetic fcc Ni, graphite, N₂ molecules and H₂ molecules.", "The relaxed crystal is itself among the listed phases, and the Materials Project or the COD lists a sample in its space group.", "The magnetic order is undecided, since the lowest states are too close to rank with confidence.", "The band gap runs from the top of the valence bands at Γ in the majority spin to the bottom of the conduction bands at a point near k = (0.14, −0.17, 0.31) in the other. The least direct gap within one spin lies at a point near k = (0.32, −0.19, 0.19). Here k is in the reciprocal axes of the conventional cell."]}, "run_times": {"relaxation_and_ground_state": ["The learned potential PET-OMat, first guess at the structure, which DFT may not use (50 atoms): 21 s on 4 vCPUs (AMD EPYC).", "r²SCAN+rVV10 single point, 20 runs: from 7 s (50 atoms, 18 k-points, light settings) to 78 s (100 atoms, 40 k-points, spin-polarised) on 16 vCPUs (AMD EPYC), summing to 6.3 min.", "r²SCAN+rVV10 relaxation, 3 runs (50 atoms, spin-polarised): from 16 s (24 k-points, 2 steps) to 72 s (24 k-points, 18 steps) on 16 vCPUs (AMD EPYC), summing to 2.2 min.", "r²SCAN+rVV10 single point with band energies, 3 runs (50 atoms, 80 k-points, spin-polarised): from 40 s (bands at 15 k-points) to 61 s (bands at 87 k-points) on 16 vCPUs (AMD EPYC), summing to 2.7 min.", "Together these used 3.0 vCPU-hours."]}}